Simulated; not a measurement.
{"formula": "Cr4Zr3NbF24", "space_group": "Pm", "property": "altermagnetism and spin splitting", "method": {"name": "r²SCAN+U (U = 1 eV on Cr)", "program": "dft", "known_error": "Its classing of a given order agreed with a second analysis for all 137 antiferromagnets in our tests, so it is as sure as the calculated order and structure."}, "notes": ["The remaining notes are on the crystal's structure and ground state.", "r²SCAN+U can choose the wrong magnetic order, or give one to a crystal that really has none."], "caution": "The crystal's structure or ground state is in some doubt; see the notes after the results.", "values": {"is_altermagnet": false, "largest_spin_moment_within_a_sphere_μB": 3.15}, "structure": {"cell": {"a": 5.832, "b": 8.054, "c": 11.635, "beta": 90.07}, "sites": [["Cr", "1a", 0, 0, 0], ["Cr", "1a", 0.0078, 0, 0.4993], ["Cr", "1b", 0.4998, 0.5, 0.2488], ["Cr", "1b", 0.5097, 0.5, 0.7526], ["Zr", "1a", 0.4786, 0, 0.2453], ["Zr", "1a", 0.5298, 0, 0.7526], ["Zr", "1b", 0.0296, 0.5, 0.4993], ["Nb", "1b", 0.9793, 0.5, 0.0044], ["F", "1a", 0.1925, 0, 0.1423], ["F", "1a", 0.2543, 0, 0.3805], ["F", "1a", 0.2715, 0, 0.6438], ["F", "1a", 0.3316, 0, 0.8894], ["F", "1a", 0.7396, 0, 0.3531], ["F", "1a", 0.6697, 0, 0.1067], ["F", "1a", 0.7574, 0, 0.6175], ["F", "1a", 0.8137, 0, 0.856], ["F", "1b", 0.1581, 0.5, 0.1429], ["F", "1b", 0.2053, 0.5, 0.8837], ["F", "1b", 0.3016, 0.5, 0.3882], ["F", "1b", 0.2715, 0.5, 0.6278], ["F", "1b", 0.7025, 0.5, 0.1112], ["F", "1b", 0.7437, 0.5, 0.8775], ["F", "1b", 0.8162, 0.5, 0.3676], ["F", "1b", 0.7839, 0.5, 0.6149], ["F", "2c", 0.0245, 0.2487, 0.5003], ["F", "2c", 0.4812, 0.2521, 0.2466], ["F", "2c", 0.5246, 0.252, 0.7514], ["F", "2c", 0.9824, 0.2489, 0.0026]], "relaxed_in": "r²SCAN+U (U = 1 eV on Cr)", "starting_structure": "a calculated one from the Materials Project"}, "ground_state": {"method": "r²SCAN+U", "program": "dft", "energy_above_hull_meV_per_atom": 43, "magnetic_order": "antiferromagnetic"}, "notes_on_the_results": {"notes": ["In the calculated order, spins are opposed in all of the Cr3–Nb pairs at 3.99 Å and in all of the Cr4–Nb pairs at 4.01 Å. An element's sites are numbered as they come in the structure. The real crystal's pattern can be another.", "It isn't an altermagnet, since a translation takes one spin's atoms to the other's, which makes the two spins' bands the same at every k-point. None of the orders that were searched is one.", "The remaining notes are on the crystal's structure and ground state.", "The lowest calculated mixture of competing phases rests on the fitted energy of Cr, with which that metal's compounds are usually off by 0.1 eV for each of its atoms, and seldom by over 0.3. Alloys and other metal-rich compounds of Cr are left out in r²SCAN+U, and one of them might lower the mixture.", "The crystal has moments on Nb, which has no U, and in our tests on such compounds the gap in r²SCAN+U was typically a third of HSE06's."]}}